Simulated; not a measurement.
{"formula": "Ca2LaAl", "space_group": "P4mm", "property": "Bader charges", "method": {"name": "r²SCAN, with Bader's analysis of the density", "program": "our DFT code", "known_error": "In our tests on over 100 crystals, our DFT code's and VASP's mean charges of an element differed by 0.01 e in the median, and by about 0.3 e at most, in perchlorates, where our DFT code's match a calculation with all the electrons."}, "notes": ["Sites are numbered by element in the order of the structure's list, and are given only where an element's atoms differ by 0.05 e or more.", "A Bader charge is not an oxidation state: in a salt it's usually smaller, and in an alloy it also counts how the atoms share the space.", "Our own script averages the atoms' charges, and gives any maximum of the density on a bond between two like atoms of a non-metal or metalloid to those atoms.", "Electrons between the atoms, as in an electride, count as an atom's unless the density has a maximum there."], "structure": {"cell": {"a": 3.732, "c": 9.94}, "sites": [["Ca", "1a", 0, 0, 0], ["Ca", "1b", 0.5, 0.5, 0.3084], ["La", "1a", 0, 0, 0.6216], ["Al", "1b", 0.5, 0.5, 0.8099]], "relaxed_in": "r²SCAN", "starting_structure": "a calculated one from the Alexandria database"}, "values": {"mean_charges_e": {"Ca": 0.93, "La": 0.05, "Al": -1.9}, "charges_of_unlike_sites_e": {"Ca1": 1.18, "Ca2": 0.68}, "mean_basin_volumes_Å3": {"Ca": 24.5, "La": 44.8, "Al": 44.7}}, "ground_state": {"method": "r²SCAN", "program": "our DFT code", "energy_above_hull_meV_per_atom": 99, "magnetic_order": "none"}, "run_times": {"this_property": ["Our DFT code, r²SCAN single point with Bader charges (4 atoms, 1,568 k-points): 35 s on 4 vCPUs (Intel Xeon)."]}}